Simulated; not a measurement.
{"formula": "AgZrO(PO4)", "space_group": "C2/c", "property": "elastic stiffness", "method": {"name": "r²SCAN, from the stresses under strains of about 1% with the atoms relaxed, at 0 K", "program": "dft", "known_error": "In our tests of r²SCAN on semiconductors and insulators without moments, the bulk modulus was typically 6% from the measured one (167 crystals), and the shear modulus 4%, mostly too high (57)."}, "notes": ["The constants are the independent ones, in Voigt's notation, with x along a and y in the plane of a and b.", "The first three moduli are a polycrystal's, as Hill's means of Reuss's and Voigt's bounds, and they give the sound speeds and the Debye temperature. The hydrostatic bulk modulus is a single crystal's, in the limit of zero pressure. The minimum conductivity is Cahill's estimate of what vibrations alone would carry in the same solid fully disordered, at high temperature, and isn't the crystal's.", "An elastically stable crystal can still have unstable vibrations.", "The remaining notes are on the crystal's structure and ground state.", "r²SCAN puts Cu's and Ag's filled d levels too high, so such a compound's gap is typically 0.8 to 1.5 eV too narrow, and can close."], "caution": "Some of these results are doubtful; see the notes after them.", "structure": {"cell": {"a": 7.148, "b": 8.741, "c": 7.641, "beta": 116.9}, "sites": [["Ag", "4e", 0, 0.3264, 0.25], ["Zr", "4a", 0, 0, 0], ["P", "4e", 0, 0.6748, 0.25], ["O", "4e", 0, 0.0749, 0.25], ["O", "8f", 0.0736, 0.224, 0.6281], ["O", "8f", 0.1792, 0.4317, 0.8863]], "relaxed_in": "r²SCAN", "starting_structure": "a calculated one from the Alexandria database"}, "values": {"bulk_modulus_GPa": 94.9, "shear_modulus_GPa": 32.6, "young_modulus_GPa": 87.7, "poisson_ratio": 0.35, "elastically_stable": true, "elastic_constants_GPa": {"C11": 101, "C12": 80.0, "C13": 46.5, "C22": 258, "C23": 98.2, "C33": 165, "C44": 7.4, "C55": 78.4, "C66": 33.9, "C15": 27.3, "C25": -0.9, "C35": -25.1, "C46": -0.1}, "density_g_per_cm3": 4.84, "hydrostatic_bulk_modulus_GPa": 81.6, "bulk_modulus_bounds_GPa": [81.6, 108], "shear_modulus_bounds_GPa": [21.3, 43.9], "universal_anisotropy_index": 5.6, "bulk_over_shear_modulus": 2.91, "young_moduli_along_x_y_z_GPa": [60.9, 167, 111], "linear_compressibilities_along_x_y_z_per_TPa": [9.21, -0.23, 3.27], "longitudinal_sound_speed_km_per_s": 5.35, "transverse_sound_speed_km_per_s": 2.59, "mean_sound_speed_km_per_s": 2.92, "debye_temperature_K": 366, "minimum_lattice_thermal_conductivity_W_per_m_K": 1.0}, "ground_state": {"method": "r²SCAN", "program": "dft", "energy_above_hull_meV_per_atom": 39, "magnetic_order": "none"}, "notes_on_the_results": {"notes": ["The crystal is so anisotropic that its polycrystal's shear modulus, and what follows from that, is only a rough guide."]}, "run_times": {"this_property": ["r²SCAN relaxation in a fixed cell for the elastic constants, 9 runs (16 atoms, 100 k-points): from 12 s (6 steps) to 35 s (8 steps) on 16 vCPUs (AMD EPYC), summing to 3.0 min."]}}